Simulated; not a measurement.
{"formula": "BaMoO4", "space_group": "I4_1/a", "property": "relaxed structure and ground state", "method": {"name": "r²SCAN+D3", "program": "dft", "in_general": "The crystal is relaxed with density functional theory in a plane-wave PAW code, using r²SCAN+D3, with spin. That is r²SCAN, a meta-GGA functional, with the D3(BJ) correction for dispersion forces. DFT starts from a learned potential's guess (PET-MAD or PET-OMat) where that lies near the starting structure, and from the starting structure too where the guess goes far. A few collinear magnetic orders are tried wherever a moment survives, and the relaxation keeps the starting symmetry unless such an order lowers it. All this is at 0 K, for perfectly ordered crystals, without zero-point energy, spin–orbit coupling or a Hubbard U. D3 adds an attraction between pairs of atoms, whose strength goes by their elements and their numbers of neighbours. It is used with Becke–Johnson damping and without its three-body term. D4 has one, but its pair terms differ too, since they depend on charges and have other fitted numbers. In the binding between layers, chains or molecules, that difference outweighed the triples in about half of 38 crystals that we compared. For some elements the pairs' strength can change abruptly with the number of neighbours, which put steps of up to 75 meV per atom in the energies of their measured crystals as we scaled the cells. Such steps turned up with Cr, Mn, Fe, Co, Ni, Ge, Mo, Tc, Ru, Pd, In, Sn, W, Re, Tl and Pb, though seldom with some of them."}, "notes": ["The dispersion term of r²SCAN+D3 can change abruptly with an atom's number of neighbours. As we scaled measured crystals' cells, this put steps of up to 13 meV per atom in the energies of some with Mo. We didn't check this crystal or its elements' references for such a step. One could make its cell and energy wrong."], "values": {"volume_Å3_per_atom": 16.55, "density_g_per_cm3": 4.97, "formation_energy_eV_per_atom": -2.771, "band_gap_eV": 4.51, "least_direct_gap_eV": 4.51, "magnetic_order": "none"}, "structure": {"origin_choice": 2, "cell": {"a": 5.595, "c": 12.689}, "sites": [["Ba", "4a", 0, 0.25, 0.125], ["Mo", "4b", 0, 0.25, 0.625], ["O", "16f", 0.1225, 0.0177, 0.7029]], "relaxed_in": "r²SCAN+D3", "starting_structure": "a measured one from the Crystallography Open Database", "before_relaxation": {"space_group": "I4_1/a", "origin_choice": 2, "cell": {"a": 5.585, "c": 12.829}, "sites": [["Ba", "4a", 0, 0.25, 0.125], ["Mo", "4b", 0, 0.25, 0.625], ["O", "16f", 0.1146, 0.0217, 0.7]]}}, "measured": ["Measured at 298 K: a = 5.585 Å and c = 12.829 Å (Nogueira et al., Journal of Applied Crystallography, 2013; COD 2300459). The relaxed volume is 0.7% smaller. In the measured cell, the relaxed fractional coordinates put every atom within 0.07 Å of its measured place."], "notes_on_the_results": {"notes": ["Relaxed BaMoO₄: space group I4_1/a, 12 atoms in the primitive cell, 16.55 Å³ per atom, 4.97 g/cm³", "Neighbours: Ba has 8 O (4 at 2.74 and 4 at 2.77 Å) [BaO₈ triangular dodecahedron]. Mo has 4 O at 1.77 Å [MoO₄ tetrahedron]. O has 1 Mo at 1.77 Å and 2 Ba at 2.74 and 2.77 Å. The shortest Ba–Mo distance is 3.96 Å.", "Formation energy: −2.771 eV per atom, from bcc Ba (space group Im-3m), bcc Mo (space group Im-3m) and O₂ molecules.", "Magnetism: no moments survive from a start with parallel spins.", "Band gap (r²SCAN+D3): 4.51 eV, direct, at Γ."]}, "run_times": {"this_calculation": ["r²SCAN+D3 single point, 2 runs (12 atoms): 7 s (200 k-points) and 15 s (4×4×4 k-mesh, spin-polarised) on 4 vCPUs (Intel Xeon).", "r²SCAN+D3 relaxation (12 atoms, 4×4×4 k-mesh, 5 steps): 17 s on 4 vCPUs (Intel Xeon).", "r²SCAN+D3 single point with band energies, 2 runs (12 atoms, 4×4×4 k-mesh): 4 s (bands at 3 k-points) and 7 s (bands at 44 k-points) on 4 vCPUs (Intel Xeon).", "s-dftd3, D3 dispersion energies at several volumes (12 atoms): 2 s on 4 vCPUs (AMD EPYC).", "Together these used 3.5 vCPU-minutes."]}}